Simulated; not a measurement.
{"formula": "Cs2AgTaS4", "space_group": "Fddd", "property": "effective masses", "method": {"name": "r²SCAN+rVV10 without spin–orbit coupling or phonons, as the bare bands' conductivity masses, averaged over each edge's carriers at 300 K", "program": "The DFT code and BoltzTraP2 26.3.1", "known_error": "In our tests against HSE06 with spin–orbit coupling, r²SCAN's mean masses were 8% off for the electrons of 12 semiconductors and 13% off for the holes of nine, which were mostly too light."}, "notes": ["A carrier's mass is the harmonic mean over directions.", "The distance to the next band is the least at one k-point, among the states within 0.1 eV of the edge.", "Spin–orbit coupling on its heavy atoms can change the masses markedly.", "Coordinates of k are in the reciprocal axes of the conventional cell.", "The remaining notes are on the crystal's structure and ground state.", "r²SCAN+rVV10 puts Cu's and Ag's filled d levels too high, so such a compound's gap is typically 0.6 to 1.1 eV too narrow, and can close."], "structure": {"origin_choice": 2, "cell": {"a": 5.954, "b": 14.031, "c": 24.372}, "sites": [["Cs", "16g", 0.125, 0.125, 0.4452], ["Ag", "8a", 0.125, 0.125, 0.125], ["Ta", "8b", 0.125, 0.125, 0.625], ["S", "32h", 0.0907, 0.2789, 0.9297]], "relaxed_in": "r²SCAN+rVV10", "starting_structure": "a measured one from the Crystallography Open Database"}, "values": {"electron_mass_mₑ": 2.1, "electron_masses_by_direction_mₑ": {"along a": 1.2, "along c": 2.9, "along b": 5.0}, "electron_density_of_states_mass_mₑ": 3.2, "effective_density_of_conduction_states_at_300_K_per_cm3": 1.4e+20, "conduction_bottom_at": "near k = (0, 0.83, 0)", "distance_to_the_next_conduction_band_eV": 0.0, "hole_mass_mₑ": 2.1, "hole_masses_by_direction_mₑ": {"along a": 0.89, "along b": 3.6, "along c": 36}, "hole_density_of_states_mass_mₑ": 5.2, "effective_density_of_valence_states_at_300_K_per_cm3": 3e+20, "valence_top_at": "near k = (0.51, 0, 0.05)", "distance_to_the_next_valence_band_eV": 0.0}, "ground_state": {"method": "r²SCAN+rVV10", "program": "dft", "energy_above_hull_meV_per_atom": 0, "magnetic_order": "none"}, "run_times": {"this_property": ["r²SCAN+rVV10 single point with band energies, 5 runs (16 atoms, 20 k-points): from 12 s (bands at 37 k-points) to 37 s (bands at 204 k-points) on 16 vCPUs (AMD EPYC), summing to 2.1 min.", "r²SCAN+rVV10 single point with band energies (16 atoms, 20 k-points, bands at 2 k-points): 20 s on 4 vCPUs (AMD EPYC).", "BoltzTraP2, band interpolation and Boltzmann transport (16 atoms, 10 bands, 413 irreducible k-points): 5 s on 4 vCPUs (Intel Xeon).", "Together these used 36 vCPU-minutes."]}}